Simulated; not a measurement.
{"material": "amorphous SiO₂/largely crystalline HfO₂ with an oxide layer of 75% Pb and 25% Th", "family": "dipole layers between amorphous silica and largely crystalline hafnia", "design": {"dopant": "Pb", "codopant": "Th", "share": 25}, "added_cations_1e14_per_cm2": {"Pb": 5.44, "Th": 1.81}, "method": "Learned potentials made this structure. NEP89 quenched the two films, and PET-MAD relaxed them, and then, with every mass set to 25 u, melted the middle of the stack at 5000 K, held it at 3200 K for 4.5 ps, cooled it to 1400 K in 9 ps and then to 100 K, and relaxed it. r²SCAN at 500 eV (PAW, Γ point, dipole correction) then relaxed it for up to 12 steps, towards 0.12 eV/Å. Atoms tagged 0 stayed where the potentials put them, and those tagged 2 moved as one body. The undoped stacks' and crystalline oxides' values were calculated beforehand in the DFT code, with the same PAW files. A threshold shift is the vacuum step of a blank, which is the same stack with a layer of HfO₂, less this stack's.", "check_against_measurements": "This method missed its check: for six elements, differences between mean shifts were 0.32 V off, where 0.25 was allowed and predicting no change gives 0.44. That supports a large change's direction, and not its size. The other quantities are unchecked. No measured shift was compared for Pb. No measured shift was compared for Th.", "limits": "There is no silicon channel, gate metal or fixed charge, and the layer was put at the interface by hand. The potentials have no explicit long-range electrostatics. PET-MAD's energies favour large dipoles more than r²SCAN's do, so it probably exaggerates differences between layers. The slab's free faces can set its gap. The melt's height is fixed by an assumed volume for each oxide, which the added thickness mostly repeats.", "note": "This is one small glass. Its step scatters from glass to glass by 0.6 to 1.2 V, depending on the layer, so only the mean of many is a prediction. A state's shares are as the DFT code divides it among the atoms, and another division would give other shares.", "zero_of_the_shifts": "The blank only adds HfO₂ to HfO₂, which should shift nothing, yet its vacuum step lies 0.26 ± 0.05 V from that of the stack with no layer, for an unknown cause. So the zero of these shifts is unsure by about that much, and those from the blank were mostly more negative than the measured ones.", "threshold_shift_of_all_cells_V": {"mean": -0.705, "standard_error": 0.078, "cells": 128, "mean_from_the_stack_with_no_layer": -0.44}, "r2SCAN": {"vacuum_step_hafnia_less_silica_eV": -1.624, "slab_gap_eV": 3.226, "highest_filled_state_shares": {"Si": 0.03, "O": 0.63, "Hf": 0.02, "Pb": 0.32, "Th": 0.0}, "lowest_empty_state_shares": {"Si": 0.01, "O": 0.36, "Hf": 0.05, "Pb": 0.58, "Th": 0.01}, "threshold_shift_V": -0.468, "largest_force_left_eV_per_angstrom": 0.051, "dopants": {"Pb": {"effective_coordination_number": 3.36, "oxygen_bond_angstrom": 2.359, "share_of_its_oxygens_on_Si": 0.48, "share_of_its_oxygens_on_Hf": 0.62}, "Th": {"effective_coordination_number": 5.16, "oxygen_bond_angstrom": 2.314, "share_of_its_oxygens_on_Si": 0.25, "share_of_its_oxygens_on_Hf": 0.75}}, "Si_O_Si_bridges": 42, "oxygens_on_one_Si": 12, "O_O_bonds": 0}, "structure_from_the_learned_potentials": {"cell_angstrom": [10.5, 10.5, 30.0], "elements": "Si O Si Si Si O O O O Si O O Si O O O O O Si O O Si O O Si Si O Si O Si O O O O Si O O Si O Si O O O Si Si O Si Si Si O Si O O O Si O O O O O O O O Si O O O O O Si O O O Hf Hf Hf Hf Hf Hf O Hf O Hf O O O O O Hf Hf O O O O Hf O O O Hf O O O O O Hf O O O O Hf Hf Hf Hf O O O O O O O O Hf O Hf O O O Hf O O O O Hf O O O O Hf O Hf O O Hf O Pb Pb Th Pb Th O Pb O O O O Pb Pb O O O O O", "tags": "111101100011101111100011001001100010010001111001001111000110010000110111121221211111212122211222211112121211212212112211112112211122112222221222111111111111111111", "positions_angstrom": [[9.848, 9.097, 11.525], [6.776, 8.2, 10.374], [7.429, 3.253, 13.215], [2.132, 6.956, 9.621], [8.864, 7.868, 6.565], [8.492, 10.096, 11.722], [1.224, 5.655, 10.106], [5.533, 2.681, 6.902], [7.373, 4.471, 6.262], [2.384, 2.802, 9.118], [10.085, 8.244, 12.828], [9.435, 4.123, 10.464], [5.28, 4.874, 11.976], [10.433, 10.126, 8.793], [3.574, 9.958, 10.482], [8.6, 1.321, 9.899], [9.443, 8.098, 10.298], [3.534, 1.898, 9.9], [8.033, 7.55, 9.65], [9.747, 3.645, 5.614], [7.304, 3.575, 8.707], [9.928, 2.061, 5.994], [0.82, 3.083, 14.844], [8.869, 3.59, 13.846], [4.35, 5.27, 9.022], [6.373, 3.944, 7.413], [2.293, 7.738, 11.03], [0.784, 9.171, 7.781], [3.167, 4.187, 8.903], [10.441, 4.158, 13.966], [0.613, 4.24, 12.424], [6.188, 0.344, 5.884], [8.029, 0.079, 7.729], [1.421, 7.861, 8.467], [0.503, 4.338, 10.808], [2.064, 2.247, 7.655], [4.922, 0.519, 8.236], [4.564, 3.183, 14.171], [10.311, 8.581, 6.644], [8.949, 4.845, 6.395], [3.718, 6.763, 9.102], [10.489, 5.618, 14.602], [7.538, 1.967, 12.246], [8.491, 4.586, 9.246], [4.544, 0.622, 9.822], [1.906, 10.106, 7.098], [2.13, 1.106, 6.521], [7.609, 0.846, 11.089], [5.07, 1.144, 6.736], [5.334, 5.141, 7.754], [2.393, 9.312, 11.452], [6.242, 2.808, 14.374], [6.017, 0.626, 10.633], [7.847, 5.944, 9.784], [7.746, 10.481, 6.123], [3.649, 1.097, 5.938], [9.071, 6.394, 5.89], [5.152, 4.888, 10.378], [4.433, 3.582, 12.582], [9.815, 1.931, 7.623], [0.899, 1.515, 5.523], [4.081, 4.531, 14.893], [9.45, 4.824, 7.952], [9.256, 0.728, 8.562], [8.181, 7.773, 8.05], [7.981, 8.925, 5.684], [4.822, 6.326, 12.553], [3.701, 1.952, 14.792], [8.751, 1.072, 5.406], [7.63, 5.196, 17.333], [6.815, 4.538, 12.438], [1.173, 3.012, 10.134], [1.718, 4.243, 19.942], [6.966, 9.34, 24.165], [4.875, 7.939, 19.409], [8.716, 6.756, 23.066], [5.213, 1.505, 23.063], [3.453, 0.146, 20.395], [5.214, 6.754, 23.067], [6.435, 8.026, 18.12], [7.106, 4.704, 20.606], [5.344, 9.46, 20.565], [9.987, 0.171, 16.991], [8.293, 0.801, 18.145], [1.713, 0.135, 24.534], [8.754, 1.241, 20.781], [10.469, 5.348, 22.586], [9.774, 8.871, 17.813], [10.465, 9.343, 24.165], [1.714, 6.755, 23.07], [10.461, 0.097, 22.581], [5.842, 0.752, 18.45], [8.073, 9.11, 20.058], [3.462, 0.092, 22.579], [10.465, 4.091, 24.167], [6.966, 2.618, 22.775], [1.712, 2.941, 24.591], [5.135, 6.638, 20.913], [8.96, 2.532, 19.016], [2.17, 4.842, 16.955], [6.994, 2.885, 19.568], [8.716, 8.192, 24.593], [9.098, 3.985, 20.425], [5.214, 0.133, 24.536], [6.946, 0.211, 20.222], [10.466, 7.873, 22.775], [0.172, 1.863, 18.095], [4.478, 3.349, 17.385], [8.712, 0.134, 24.54], [3.326, 5.314, 20.466], [8.716, 1.505, 23.065], [3.465, 9.341, 24.164], [8.491, 7.559, 18.896], [1.714, 8.195, 24.594], [3.761, 6.248, 18.653], [8.687, 0.469, 15.577], [6.966, 0.091, 22.58], [3.464, 7.867, 22.778], [3.113, 8.963, 19.334], [8.665, 6.494, 20.881], [8.398, 3.784, 17.392], [4.979, 2.504, 19.132], [10.464, 2.625, 22.772], [6.345, 7.593, 16.02], [1.736, 0.966, 21.006], [6.966, 7.868, 22.776], [8.712, 5.383, 24.537], [4.149, 5.285, 16.734], [5.122, 1.393, 20.929], [7.358, 7.457, 14.338], [5.215, 2.941, 24.59], [3.461, 5.34, 22.584], [0.124, 5.376, 20.496], [10.307, 6.449, 18.852], [6.962, 5.342, 22.582], [3.464, 2.618, 22.776], [5.212, 5.382, 24.539], [3.463, 4.089, 24.167], [8.716, 2.942, 24.593], [1.712, 1.507, 23.062], [5.003, 4.137, 20.373], [5.215, 8.192, 24.59], [6.965, 4.089, 24.165], [1.714, 5.384, 24.546], [6.122, 8.397, 12.445], [1.45, 7.184, 17.604], [6.705, 0.968, 16.322], [0.002, 10.091, 20.45], [2.086, 2.606, 16.925], [0.834, 9.884, 11.284], [9.603, 7.64, 14.828], [1.284, 0.528, 16.065], [3.222, 1.519, 18.865], [4.387, 7.133, 15.811], [6.07, 9.58, 15.768], [1.711, 1.011, 13.853], [2.95, 6.946, 13.701], [1.753, 6.597, 20.992], [2.884, 9.289, 12.992], [6.232, 5.358, 16.533], [7.274, 5.653, 18.894], [8.311, 6.623, 16.892]]}, "structure_after_r2SCAN": {"cell_angstrom": [10.5, 10.5, 30.0], "elements": "Si O Si Si Si O O O O Si O O Si O O O O O Si O O Si O O Si Si O Si O Si O O O O Si O O Si O Si O O O Si Si O Si Si Si O Si O O O Si O O O O O O O O Si O O O O O Si O O O Hf Hf Hf Hf Hf Hf O Hf O Hf O O O O O Hf Hf O O O O Hf O O O Hf O O O O O Hf O O O O Hf Hf Hf Hf O O O O O O O O Hf O Hf O O O Hf O O O O Hf O O O O Hf O Hf O O Hf O Pb Pb Th Pb Th O Pb O O O O Pb Pb O O O O O", "tags": "111101100011101111100011001001100010010001111001001111000110010000110111121221211111212122211222211112121211212212112211112112211122112222221222111111111111111111", "positions_angstrom": [[9.853, 9.188, 11.501], [6.757, 8.241, 10.335], [7.422, 3.393, 13.143], [2.144, 6.978, 9.619], [8.864, 7.868, 6.565], [8.491, 10.175, 11.729], [1.232, 5.683, 10.089], [5.533, 2.681, 6.902], [7.373, 4.471, 6.262], [2.384, 2.802, 9.118], [10.195, 8.38, 12.808], [9.434, 4.131, 10.453], [5.295, 5.022, 11.934], [10.433, 10.126, 8.793], [3.586, 9.975, 10.452], [8.6, 1.351, 9.888], [9.412, 8.148, 10.321], [3.531, 1.91, 9.905], [8.023, 7.575, 9.65], [9.747, 3.645, 5.614], [7.304, 3.575, 8.707], [9.928, 2.061, 5.994], [0.818, 3.321, 14.807], [8.871, 3.67, 13.764], [4.35, 5.27, 9.022], [6.373, 3.944, 7.413], [2.277, 7.806, 11.009], [0.784, 9.171, 7.781], [3.167, 4.187, 8.903], [10.4, 4.325, 13.894], [0.625, 4.346, 12.389], [6.188, 0.344, 5.884], [8.029, 0.079, 7.729], [1.421, 7.861, 8.467], [0.503, 4.372, 10.776], [2.064, 2.247, 7.655], [4.922, 0.519, 8.236], [4.545, 3.444, 14.154], [10.311, 8.581, 6.644], [8.949, 4.845, 6.395], [3.718, 6.763, 9.102], [10.324, 5.796, 14.475], [7.479, 2.068, 12.217], [8.483, 4.602, 9.243], [4.55, 0.646, 9.812], [1.906, 10.106, 7.098], [2.13, 1.106, 6.521], [7.603, 0.916, 11.086], [5.07, 1.144, 6.736], [5.334, 5.141, 7.754], [2.365, 9.394, 11.409], [6.23, 3.076, 14.339], [6.014, 0.674, 10.627], [7.857, 5.967, 9.79], [7.746, 10.481, 6.123], [3.649, 1.097, 5.938], [9.071, 6.394, 5.89], [5.187, 4.921, 10.346], [4.424, 3.756, 12.557], [9.815, 1.931, 7.623], [0.899, 1.515, 5.523], [4.027, 4.799, 14.832], [9.45, 4.824, 7.952], [9.256, 0.728, 8.562], [8.181, 7.773, 8.05], [7.981, 8.925, 5.684], [4.817, 6.474, 12.464], [3.736, 2.198, 14.805], [8.751, 1.072, 5.406], [7.534, 5.66, 17.247], [6.837, 4.684, 12.369], [1.175, 3.032, 10.133], [1.671, 4.789, 19.834], [6.873, 9.916, 24.036], [4.769, 8.5, 19.252], [8.623, 7.332, 22.937], [5.12, 2.08, 22.934], [3.362, 0.687, 20.273], [5.12, 7.329, 22.938], [6.351, 8.506, 17.989], [7.074, 5.182, 20.511], [5.257, 10.003, 20.423], [9.925, 0.623, 16.902], [8.236, 1.291, 18.043], [1.619, 0.711, 24.405], [8.686, 1.763, 20.668], [10.376, 5.923, 22.458], [9.689, 9.335, 17.72], [10.372, 9.919, 24.036], [1.62, 7.33, 22.941], [10.368, 0.672, 22.452], [5.765, 1.279, 18.344], [7.972, 9.626, 19.928], [3.369, 0.668, 22.45], [10.372, 4.666, 24.038], [6.872, 3.193, 22.646], [1.619, 3.517, 24.462], [4.968, 7.249, 20.792], [8.906, 3.027, 18.891], [2.086, 5.305, 16.811], [6.937, 3.379, 19.47], [8.623, 8.768, 24.464], [9.06, 4.488, 20.297], [5.12, 0.709, 24.407], [6.87, 0.733, 20.11], [10.372, 8.449, 22.646], [0.105, 2.371, 17.952], [4.394, 3.837, 17.306], [8.619, 0.709, 24.411], [3.27, 5.883, 20.338], [8.622, 2.081, 22.936], [3.372, 9.916, 24.035], [8.396, 8.048, 18.795], [1.621, 8.77, 24.465], [3.695, 6.772, 18.504], [8.644, 0.828, 15.476], [6.873, 0.666, 22.451], [3.37, 8.442, 22.649], [3.026, 9.531, 19.18], [8.591, 7.021, 20.757], [8.32, 4.262, 17.293], [4.927, 3.046, 19.045], [10.371, 3.2, 22.644], [6.27, 8.013, 15.883], [1.637, 1.51, 20.872], [6.872, 8.443, 22.647], [8.618, 5.958, 24.408], [4.048, 5.744, 16.62], [5.026, 1.939, 20.818], [7.344, 7.805, 14.248], [5.121, 3.517, 24.461], [3.368, 5.916, 22.455], [0.074, 5.9, 20.367], [10.206, 6.903, 18.698], [6.869, 5.917, 22.453], [3.37, 3.194, 22.647], [5.119, 5.958, 24.41], [3.37, 4.665, 24.038], [8.623, 3.517, 24.464], [1.618, 2.082, 22.933], [4.951, 4.695, 20.271], [5.122, 8.768, 24.461], [6.872, 4.664, 24.036], [1.621, 5.96, 24.417], [6.024, 8.566, 12.352], [1.347, 7.692, 17.45], [6.645, 1.346, 16.224], [-0.079, 10.612, 20.333], [2.048, 3.034, 16.839], [0.827, 9.984, 11.206], [9.584, 7.839, 14.778], [1.27, 0.845, 16.052], [3.164, 2.053, 18.771], [4.325, 7.514, 15.603], [5.984, 9.968, 15.625], [1.767, 1.188, 13.865], [2.868, 7.085, 13.577], [1.667, 7.159, 20.857], [2.844, 9.408, 12.949], [6.14, 5.785, 16.452], [7.193, 6.127, 18.804], [8.201, 7.089, 16.801]]}, "run_times": ["melt and quench of 2 cells with the learned potential PET-MAD, 64 runs (162 atoms): 2,107 to 6,017 s each on 4 vCPUs (AMD EPYC, Intel Xeon).", "r²SCAN relaxation, 128 runs (162 atoms): 150 to 1,161 s each on 16 vCPUs (AMD EPYC, Intel Xeon).", "HSE06 single point, 4 runs (162 atoms): 513 to 1,019 s each on 16 vCPUs (AMD EPYC, Intel Xeon)."]}